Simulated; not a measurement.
{"title": "Bi in place of Si, by its depth in Si(001)-2×1, strained by −3.0% in its plane", "sort": "surface segregation", "process": "epitaxy on Si from the vapour, or its doping, pretreatment or contamination", "equation": "Bi (deep) + Si (shallow) → Bi (shallow) + Si (deep)", "surface": "Si(001)-2×1, strained by −3.0% in its plane: rows of dimers, eight to a cell. It is clean.", "series": [{"series": "surface segregation, as the dopant changes (crystal: Si; face: (001)-2×1; cover: none; strain: strained by −3.0% in its plane)", "what_changes": "the dopant", "here": "Bi"}, {"series": "surface segregation, as the strain changes (dopant: Bi; crystal: Si; face: (001)-2×1; cover: none)", "what_changes": "the strain", "here": "strained by −3.0% in its plane"}, {"series": "surface segregation, as the crystal changes (dopant: Bi; face: (001)-2×1; cover: none; strain: strained by −3.0% in its plane)", "what_changes": "the crystal", "here": "Si"}, {"series": "surface segregation, as the cover changes (dopant: Bi; crystal: Si; face: (001)-2×1; strain: strained by −3.0% in its plane)", "what_changes": "the cover", "here": "none"}], "method": {"slab": "The slab has 14 atomic layers, and was built, before its strain, at the bulk's r²SCAN+rVV10 lattice constants. Its lowest two layers are held, as is the underside's ending of H. The top's reconstruction and cover were chosen, and weren't tested against others. The dopant was relaxed from the lattice's sites. No other form, such as an interstitial, was searched for. For this record DFT relaxed all but the 64 held atoms of the slab's 256 (BiSi₂₂₃H₃₂), in a periodic cell of 14.91 by 14.91 Å at 90° (2.22 nm²) that is 32.5 Å high.", "dft": "Plane-wave PAW DFT in our DFT code, with a cutoff of 510 eV (around which the plane waves fade out), the single k-point (0.25, 0.25), Gaussian smearing of 0.02 eV and a dipole correction. Structures were converged on r²SCAN+rVV10's own forces, to 0.03 eV/Å unless a doubt says otherwise, by our optimiser, in which a learned potential only chooses the next point. Each energy is then a single point with a search for lower electronic states, magnetic ones included. The values in HSE06-D3(BJ), rev-vdW-DF2 and RPBE are such single points on r²SCAN+rVV10's structures, and not those methods' own minima or saddles. RPBE has no dispersion term, so can put a state that dispersion binds, as it does a large adsorbed molecule, far too high. The values on a finer k-mesh are single points on the same structures.", "search": "Each slab was relaxed by DFT from the built lattice, with no search for rebuilt forms, so a lower form may exist.", "warnings": "The optimiser's points go through the program's interface for dynamics, which can warn of a trajectory's energy whenever the search jumps to an unrelated structure. A real change of electronic state at a given structure shows against its single point, and is then listed as a doubt."}, "known_errors": ["This sort of step missed our check against measurements. Against 6 measured segregation enthalpies on Si(001) and Ge(001), r²SCAN+rVV10 was off by 0.29 eV on average (53% of their mean size), and too low in 4. On the same structures the error was 0.30 eV (53%) in HSE06-D3(BJ), 0.26 eV (47%) in rev-vdW-DF2, 0.28 eV (51%) in RPBE. Of 9 differences over 0.3 eV between those cases, r²SCAN+rVV10 had the right sign in 8, and was off by 0.39 eV (72%) on average. The references are all one laboratory's, from growth that may not have reached equilibrium, and no compound was checked.", "On our structures, mostly of non-metals, VASP's single points repeated 133 of r²SCAN+rVV10's barriers to 0.008 eV on average (1% of their mean size), and 159 reaction energies to 0.012 eV (1%). A finer k-mesh moved such values by under 0.01 eV on average (under 1%), and by 0.17 eV at most.", "Segregation energies can depend more on the k-mesh than that average, where the dopant gives a carrier. A dopant can also give its carrier to the surface's own states, and its energy then needn't have levelled off by the deep reference's layer.", "Energies are electronic ones, extrapolated to no smearing, with no zero-point, thermal or entropy terms and no spin–orbit coupling. They hold for this slab and coverage, and the slab's size wasn't varied for this case."], "doubts": ["Some of these results are doubtful; see the notes after them."], "values": [{"quantity": "segregation energy to the top atomic layer", "definition": "The neutral slab's energy with the Bi atom there, less that with it in the ninth atomic layer, so it's negative where the shallower site is favoured. There is one Bi atom to 222 Å² of the face, so neither state is the dilute bulk's. A state whose carrier was spread out was also relaxed from the structure and moments of one in which it's trapped.", "eV": {"r²SCAN+rVV10": -2.51, "HSE06-D3(BJ)": -2.38, "rev-vdW-DF2": -2.33, "RPBE": -2.41, "r²SCAN+rVV10 on a finer k-mesh": -2.46}, "agreement": "The slab's 3 methods with dispersion agree on the sign, and span 0.18 eV, or 7% of r²SCAN+rVV10's value. RPBE, without dispersion, has the same sign as r²SCAN+rVV10."}, {"quantity": "segregation energy to the second atomic layer", "definition": "As for the value before, at this site.", "eV": {"r²SCAN+rVV10": -0.78, "HSE06-D3(BJ)": -0.73, "rev-vdW-DF2": -0.73, "RPBE": -0.77, "r²SCAN+rVV10 on a finer k-mesh": -0.72}, "agreement": "The slab's 3 methods with dispersion agree on the sign, and span 0.05 eV, or 6% of r²SCAN+rVV10's value. RPBE, without dispersion, has the same sign as r²SCAN+rVV10."}, {"quantity": "segregation energy to the third atomic layer (between the dimer rows)", "definition": "As for the value before, at this site.", "eV": {"r²SCAN+rVV10": -0.47, "HSE06-D3(BJ)": -0.45, "rev-vdW-DF2": -0.38, "RPBE": -0.44, "r²SCAN+rVV10 on a finer k-mesh": -0.41}, "agreement": "The slab's 3 methods with dispersion agree on the sign, and span 0.09 eV, or 19% of r²SCAN+rVV10's value. RPBE, without dispersion, has the same sign as r²SCAN+rVV10."}, {"quantity": "segregation energy to the third atomic layer (under a dimer row)", "definition": "As for the value before, at this site.", "eV": {"r²SCAN+rVV10": -0.36, "HSE06-D3(BJ)": -0.3, "rev-vdW-DF2": -0.29, "RPBE": -0.31, "r²SCAN+rVV10 on a finer k-mesh": -0.3}, "agreement": "The slab's 3 methods with dispersion agree on the sign, and span 0.07 eV, or 19% of r²SCAN+rVV10's value. RPBE, without dispersion, has the same sign as r²SCAN+rVV10."}, {"quantity": "segregation energy to the fourth atomic layer (between the dimer rows)", "definition": "As for the value before, at this site.", "eV": {"r²SCAN+rVV10": -0.42, "HSE06-D3(BJ)": -0.44, "rev-vdW-DF2": -0.32, "RPBE": -0.36, "r²SCAN+rVV10 on a finer k-mesh": -0.36}, "agreement": "The slab's 3 methods with dispersion agree on the sign, and span 0.12 eV, or 29% of r²SCAN+rVV10's value. RPBE, without dispersion, has the same sign as r²SCAN+rVV10."}, {"quantity": "segregation energy to the fourth atomic layer (under a dimer row)", "definition": "As for the value before, at this site.", "eV": {"r²SCAN+rVV10": -0.25, "HSE06-D3(BJ)": -0.21, "rev-vdW-DF2": -0.14, "RPBE": -0.17, "r²SCAN+rVV10 on a finer k-mesh": -0.19}, "agreement": "The slab's 3 methods with dispersion agree on the sign, and span 0.11 eV, or 44% of r²SCAN+rVV10's value. RPBE, without dispersion, has the same sign as r²SCAN+rVV10."}, {"quantity": "segregation energy to the sixth atomic layer", "definition": "As for the value before, at this site.", "eV": {"r²SCAN+rVV10": -0.13, "HSE06-D3(BJ)": -0.14, "rev-vdW-DF2": -0.12, "RPBE": -0.11, "r²SCAN+rVV10 on a finer k-mesh": -0.14}, "agreement": "The slab's 3 methods with dispersion agree on the sign, and span 0.02 eV, or 15% of r²SCAN+rVV10's value. RPBE, without dispersion, has the same sign as r²SCAN+rVV10."}], "notes": ["HSE06-D3(BJ)'s values are less sure, since the program warned of the state “Bi in the top atomic layer”, the state “Bi in the second atomic layer”, the state “Bi in the third atomic layer (between the dimer rows)”, the state “Bi in the third atomic layer (under a dimer row)”, the state “Bi in the fourth atomic layer (between the dimer rows)”, the state “Bi in the fourth atomic layer (under a dimer row)”, the state “Bi in the sixth atomic layer” and the state “Bi in the ninth atomic layer” (dispersion reference change, gap may close)."], "states": {"about": "All of these are r²SCAN+rVV10's, unless a key names another method. An atom's number is its place in the cell, and a bonded neighbour is any atom within about 1.3 times the sum of the covalent radii, which at a saddle can be a mere contact. Bader's charges are left out where their basins were doubtful, and on a slab with covalent bonds between like atoms, where their signs can mislead. Löwdin's are on another scale, and are too positive by the electrons that their orbitals miss, as their mean shows. Atoms' moments are Hirshfeld's. A slab's gap and edges are those of the whole thin slab at its k-points, surface states and underside included, so they aren't the material's own. Those points omit Γ, so they can overstate even the slab's gap, and serve only to compare states. The dipole is the whole cell's, and is positive where its positive end is on top.", "each": [{"state": "Bi in the top atomic layer", "formula": "BiSi₂₂₃H₃₂", "forms_relaxed_by_dft": 2, "bonded_neighbours_Å": {"Bi11": "Si27 2.68, Si23 2.68, Si12 2.74"}, "loewdin_charges_e": {"Bi11": 0.2, "mean of all atoms": 0.04}, "moments_muB": {"cell": 1.0, "Si12": 0.59}, "gap_eV": {"r²SCAN+rVV10": 0.65, "HSE06-D3(BJ)": 1.02}, "band_edges_from_the_vacuum_eV": {"r²SCAN+rVV10": {"highest_filled": -5.12, "lowest_empty": -4.47}, "HSE06-D3(BJ)": {"highest_filled": -5.28, "lowest_empty": -4.26}}, "dipole_e_Å": -0.14, "positions_Å": "Bi11 8.02 7.46 25.52; Si12 10.69 7.46 24.88; Si23 7.56 5.61 23.63; Si27 7.56 9.30 23.63"}, {"state": "Bi in the second atomic layer", "formula": "BiSi₂₂₃H₃₂", "forms_relaxed_by_dft": 5, "bonded_neighbours_Å": {"Bi23": "Si38 2.64, Si39 2.65, Si11 2.69, Si7 2.70"}, "loewdin_charges_e": {"Bi23": 0.34, "mean of all atoms": 0.04}, "moments_muB": {"cell": 1.0, "Si12": 0.53}, "gap_eV": {"r²SCAN+rVV10": 0.59, "HSE06-D3(BJ)": 0.89}, "band_edges_from_the_vacuum_eV": {"r²SCAN+rVV10": {"highest_filled": -5.21, "lowest_empty": -4.61}, "HSE06-D3(BJ)": {"highest_filled": -5.3, "lowest_empty": -4.41}}, "dipole_e_Å": -0.33, "positions_Å": "Si7 8.07 3.48 25.46; Si11 8.02 7.77 25.53; Bi23 7.44 5.65 23.98; Si38 5.40 5.59 22.31; Si39 9.34 5.60 22.14"}, {"state": "Bi in the third atomic layer (between the dimer rows)", "formula": "BiSi₂₂₃H₃₂", "forms_relaxed_by_dft": 3, "bonded_neighbours_Å": {"Bi38": "Si22 2.63, Si23 2.63, Si58 2.63, Si54 2.64"}, "loewdin_charges_e": {"Bi38": 0.32, "mean of all atoms": 0.04}, "moments_muB": {"cell": 1.0, "Si11": 0.55}, "gap_eV": {"r²SCAN+rVV10": 0.42, "HSE06-D3(BJ)": 0.73}, "band_edges_from_the_vacuum_eV": {"r²SCAN+rVV10": {"highest_filled": -5.07, "lowest_empty": -4.65}, "HSE06-D3(BJ)": {"highest_filled": -5.17, "lowest_empty": -4.45}}, "dipole_e_Å": -0.4, "positions_Å": "Si22 3.38 5.77 23.92; Si23 7.87 5.51 23.97; Bi38 5.64 5.60 22.58; Si54 5.57 3.57 20.89; Si58 5.62 7.63 20.90"}, {"state": "Bi in the third atomic layer (under a dimer row)", "formula": "BiSi₂₂₃H₃₂", "forms_relaxed_by_dft": 2, "bonded_neighbours_Å": {"Bi39": "Si59 2.59, Si55 2.60, Si24 2.64, Si23 2.70, Si11 3.08"}, "loewdin_charges_e": {"Bi39": 0.34, "mean of all atoms": 0.04}, "moments_muB": {"cell": 1.0, "Si8": 0.54}, "gap_eV": {"r²SCAN+rVV10": 0.49, "HSE06-D3(BJ)": 0.8}, "band_edges_from_the_vacuum_eV": {"r²SCAN+rVV10": {"highest_filled": -5.12, "lowest_empty": -4.63}, "HSE06-D3(BJ)": {"highest_filled": -5.22, "lowest_empty": -4.43}}, "dipole_e_Å": -0.42, "positions_Å": "Si11 8.44 7.39 24.53; Si23 7.40 5.39 24.03; Si24 11.26 5.66 24.03; Bi39 9.37 5.62 22.19; Si55 9.28 3.53 20.64; Si59 9.34 7.66 20.60"}, {"state": "Bi in the fourth atomic layer (between the dimer rows)", "formula": "BiSi₂₂₃H₃₂", "forms_relaxed_by_dft": 3, "bonded_neighbours_Å": {"Bi58": "Si75 2.62, Si42 2.63, Si38 2.63, Si74 2.63"}, "loewdin_charges_e": {"Bi58": 0.31, "mean of all atoms": 0.04}, "moments_muB": {"cell": 1.0, "Si11": 0.54}, "gap_eV": {"r²SCAN+rVV10": 0.35, "HSE06-D3(BJ)": 0.62}, "band_edges_from_the_vacuum_eV": {"r²SCAN+rVV10": {"highest_filled": -5.04, "lowest_empty": -4.69}, "HSE06-D3(BJ)": {"highest_filled": -5.12, "lowest_empty": -4.5}}, "dipole_e_Å": -0.48, "positions_Å": "Si38 5.61 5.37 22.66; Si42 5.61 9.54 22.66; Bi58 5.64 7.46 21.07; Si74 3.64 7.46 19.37; Si75 7.62 7.46 19.36"}, {"state": "Bi in the fourth atomic layer (under a dimer row)", "formula": "BiSi₂₂₃H₃₂", "forms_relaxed_by_dft": 2, "bonded_neighbours_Å": {"Bi59": "Si76 2.58, Si75 2.59, Si43 2.62, Si39 2.62"}, "loewdin_charges_e": {"Bi59": 0.28, "mean of all atoms": 0.04}, "moments_muB": {"cell": 1.0, "Si11": 0.53}, "gap_eV": {"r²SCAN+rVV10": 0.42, "HSE06-D3(BJ)": 0.7}, "band_edges_from_the_vacuum_eV": {"r²SCAN+rVV10": {"highest_filled": -5.07, "lowest_empty": -4.65}, "HSE06-D3(BJ)": {"highest_filled": -5.15, "lowest_empty": -4.46}}, "dipole_e_Å": -0.46, "positions_Å": "Si39 9.30 5.33 22.43; Si43 9.30 9.57 22.42; Bi59 9.38 7.45 20.90; Si75 7.26 7.46 19.41; Si76 11.47 7.46 19.38"}, {"state": "Bi in the sixth atomic layer", "formula": "BiSi₂₂₃H₃₂", "forms_relaxed_by_dft": 3, "bonded_neighbours_Å": {"Bi87": "Si102 2.59, Si75 2.59, Si71 2.60, Si103 2.60"}, "loewdin_charges_e": {"Bi87": 0.32, "mean of all atoms": 0.04}, "moments_muB": {"cell": 1.0}, "gap_eV": {"r²SCAN+rVV10": 0.13, "HSE06-D3(BJ)": 0.2}, "band_edges_from_the_vacuum_eV": {"r²SCAN+rVV10": {"highest_filled": -4.74, "lowest_empty": -4.61}, "HSE06-D3(BJ)": {"highest_filled": -4.62, "lowest_empty": -4.42}}, "dipole_e_Å": -0.59, "positions_Å": "Si71 7.38 3.51 19.69; Si75 7.43 7.68 19.69; Bi87 7.42 5.59 18.14; Si102 5.39 5.59 16.54; Si103 9.52 5.59 16.61"}, {"state": "Bi in the ninth atomic layer", "formula": "BiSi₂₂₃H₃₂", "forms_relaxed_by_dft": 3, "bonded_neighbours_Å": {"Bi139": "Si122 2.59, Si151 2.59, Si155 2.59, Si123 2.60"}, "loewdin_charges_e": {"Bi139": 0.31, "mean of all atoms": 0.04}, "moments_muB": {"cell": 1.0}, "gap_eV": {"r²SCAN+rVV10": 0.08, "HSE06-D3(BJ)": 0.14}, "band_edges_from_the_vacuum_eV": {"HSE06-D3(BJ)": {"highest_filled": -4.61, "lowest_empty": -4.47}}, "dipole_e_Å": -0.81, "positions_Å": "Si122 5.37 7.46 15.49; Si123 9.54 7.46 15.54; Bi139 7.47 7.46 13.97; Si151 7.46 5.39 12.42; Si155 7.46 9.52 12.42"}]}, "notes_on_the_results": {"doubts": ["In the deep reference the dopant's carrier is spread out, while with the dopant in some shallower sites it's trapped on one other atom. Those values include that trapping, which a hybrid tends to favour."]}, "run_times": ["a run of our DFT code that needed more memory, 22 runs (256 atoms): 412 to 1,936 s each on 16 vCPUs (AMD EPYC, Intel Xeon).", "r²SCAN+rVV10 relaxation in our DFT code, with the learned potential PET-MAD choosing the steps, 22 runs (256 atoms): 266 to 1,812 s each on 32 vCPUs (AMD EPYC, Intel Xeon).", "r²SCAN+rVV10 single point in our DFT code, with a search for lower electronic states, 23 runs (256 atoms): 294 to 2,344 s each on 16 vCPUs (AMD EPYC, AMD EPYC 9755, Intel Xeon, Intel Xeon Platinum 8259CL).", "r²SCAN+rVV10 relaxation in our DFT code, with the learned potential PET-MAD choosing the steps (256 atoms): 607 s on 16 vCPUs (AMD EPYC).", "rev-vdW-DF2 single point in our DFT code, with a search for lower electronic states, 8 runs (256 atoms): 230 to 667 s each on 16 vCPUs (AMD EPYC, Intel Xeon).", "RPBE single point in our DFT code, with a search for lower electronic states, 8 runs (256 atoms): 174 to 776 s each on 16 vCPUs (AMD EPYC, Intel Xeon, Intel Xeon 6975P-C).", "HSE06-D3(BJ) single point in our DFT code, with a search for lower electronic states, 3 runs (256 atoms): 663 to 762 s each on 32 vCPUs (AMD EPYC, Intel Xeon).", "r²SCAN+rVV10 single point in our DFT code, with a search for lower electronic states, 7 runs (256 atoms): 493 to 1,483 s each on 60 vCPUs (AMD EPYC).", "HSE06-D3(BJ) single point in our DFT code, with a search for lower electronic states, 5 runs (256 atoms): 33 to 40 s each on one H100.", "a run of our DFT code that needed more memory (256 atoms): 1,185 s on 60 vCPUs (AMD EPYC).", "r²SCAN+rVV10 single point in our DFT code, with a search for lower electronic states (256 atoms): 2,090 s on 32 vCPUs (AMD EPYC)."]}